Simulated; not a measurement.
{"material": "amorphous Si₃₂Te₆₃Se₅", "family": "infrared chalcogenide glasses", "design": {"base": "Te", "second": "Se", "second_percent": 5, "third": "Si", "third_percent": 32, "fourth": null, "fourth_percent": 0}, "nominal_atomic_percent": {"Se": 5.0, "Si": 32.0, "Te": 63.0}, "method": "One cell of this glass, which learned potentials quenched from the melt and DFT then relaxed. One cell's values scatter about the glass's. The melts were cooled under a load, which was chosen to bring six trial glasses near their measured densities. So fast a quench leaves more disorder than a real glass has, and the composition may really crystallise or unmix. VASP then calculated the cells in r²SCAN+rVV10 at one k-point, without spin. A learned potential proposes how the ions follow a strain or a field, and directions in which it slides are pinned. That can leave one cell's modulus a fifth too high. The moduli are Voigt's averages, an upper bound. Neighbours are counted within 0.4 Å of the sum of their covalent radii but not across four-membered rings, and their means are over the atoms. The mean bond length averages each kind of bond's median. The formation energy is from the elements' crystals and molecules, with no correction. The electrons' responses are plain r²SCAN's. The spectrum is of independent electrons on a finer mesh, with the empty bands raised by HSE06's shift. Tauc's line is fitted where α is 100,000 to 400,000 per cm. The index is at 1550 nm, from that spectrum alone. The index leaves out the defects' absorption, below the Tauc gap or under 0.25 eV in r²SCAN. A nearly gapless cell's index can be a fifth from the others'.", "check_against_measurements": {"summary": "Against measurements on chalcogenide films and glasses, this method's mean error, and its root-mean-square error in a change, were: density 3% low and 4% (32 cases, and 1 with no value); Young's modulus 14% low and 20% (32 cases); index 7% high and 11% (18 cases); dielectric constant κ 4% high and 24% (8 cases, and 2 with no value); Tauc gap 22% low and 29% (27 cases). Over amorphous materials of all sorts, they were 1% high and 2% for 50 bond lengths, and 1% high and 13% for 53 coordination numbers. Between like materials the Tauc gap did no better than predicting no change. There were too few cases to judge dielectric constant κ. No formation energy or thermal conductivity was compared.", "properties": {"density": {"bar": "met", "least_change_taken_as_resolved": "10%"}, "Young's modulus": {"bar": "missed, with an error in a change of 20%, against a bar of 13% and 44% for predicting no change", "least_change_taken_as_resolved": "22%"}, "refractive index": {"bar": "missed, with an error in a change of 11%, against a bar of 3.5% and 22% for predicting no change", "least_change_taken_as_resolved": "13%"}, "mean bond length": {"bar": "missed, with an error in a change of 2.7% among films, against a bar of 2% and 22% for predicting no change", "least_change_taken_as_resolved": "4%"}, "mean coordination number": {"bar": "missed, with an error in a change of 13% (15% among films), against a bar of 10% and 69% for predicting no change", "least_change_taken_as_resolved": "17%"}}, "failed": {"Tauc gap, between like materials": "an error in a change of 29%, against a bar of 9% and 24% for predicting no change"}}, "atoms_in_the_cell": {"Se": 5, "Si": 32, "Te": 63}, "density_g_per_cm3": 4.313, "youngs_modulus_gpa": 14.851, "mean_coordination": 2.64, "mean_bond_length_angstrom": 2.522, "formation_energy_ev_per_atom": -0.022, "bulk_modulus_gpa": 10.924, "shear_modulus_gpa": 5.831, "failures": [], "structure_from_the_learned_potential": {"cubic_cell_side_angstrom": 15.212, "positions_angstrom": {"Se": [[3.274, 12.557, 11.396], [7.546, 6.038, 2.23], [13.954, 2.622, 13.352], [7.626, 13.425, 0.489], [9.643, 11.674, 12.863]], "Si": [[3.515, 14.786, 7.46], [6.356, 6.149, 13.987], [13.356, 6.518, 14.516], [1.842, 8.079, 4.056], [1.071, 9.491, 8.369], [11.045, 12.789, 14.292], [6.001, 13.461, 5.102], [12.91, 2.355, 7.152], [10.644, 3.851, 5.574], [5.29, 5.557, 2.27], [14.759, 0.479, 13.572], [0.728, 2.867, 12.252], [14.314, 7.897, 1.997], [12.595, 14.062, 3.366], [13.066, 14.418, 12.585], [3.197, 0.567, 3.853], [7.189, 11.57, 1.815], [4.281, 6.279, 4.265], [10.737, 12.232, 1.4], [7.637, 12.54, 13.543], [7.124, 0.437, 8.604], [9.853, 5.775, 12.804], [7.031, 3.862, 13.927], [0.104, 8.506, 5.559], [0.154, 14.973, 6.066], [7.334, 5.982, 6.495], [3.972, 11.497, 13.298], [8.82, 8.711, 7.393], [8.584, 4.026, 2.593], [2.33, 10.487, 11.08], [8.417, 3.902, 6.264], [3.832, 4.453, 11.991]], "Te": [[7.692, 6.932, 8.794], [2.44, 9.5, 13.386], [7.042, 14.756, 12.529], [1.869, 4.696, 13.575], [7.859, 2.928, 8.534], [4.778, 0.288, 9.52], [5.325, 14.716, 3.016], [6.27, 10.517, 13.011], [4.508, 6.953, 0.315], [1.408, 14.026, 4.092], [14.67, 6.764, 12.38], [12.742, 8.789, 0.249], [7.56, 2.538, 4.336], [13.541, 0.961, 2.302], [13.173, 13.711, 5.869], [4.254, 12.539, 6.586], [13.228, 7.911, 4.282], [11.066, 0.064, 13.86], [5.053, 2.505, 13.103], [15.183, 10.689, 10.296], [1.19, 9.313, 1.977], [4.697, 10.95, 1.565], [1.174, 14.301, 8.293], [9.26, 10.122, 1.458], [13.075, 11.823, 2.301], [3.12, 4.159, 9.612], [1.902, 5.559, 3.869], [0.129, 14.869, 0.677], [8.421, 7.588, 13.861], [0.18, 7.217, 7.715], [7.799, 14.758, 6.345], [12.375, 4.83, 7.145], [2.429, 2.183, 2.059], [5.272, 6.466, 11.738], [12.983, 14.456, 10.055], [15.172, 2.289, 6.065], [0.548, 10.853, 6.318], [8.258, 7.844, 5.067], [10.023, 12.457, 7.584], [11.68, 10.822, 9.141], [10.938, 4.716, 3.201], [13.276, 12.017, 13.317], [14.737, 5.543, 1.171], [12.485, 8.399, 11.661], [8.593, 14.347, 10.234], [3.445, 9.246, 9.191], [4.208, 8.796, 4.573], [7.835, 10.892, 8.213], [10.128, 14.228, 2.848], [5.038, 3.081, 1.798], [8.423, 2.606, 0.477], [4.929, 5.221, 6.409], [1.794, 0.565, 12.407], [11.437, 4.908, 14.554], [10.848, 6.514, 10.62], [11.128, 1.37, 5.689], [11.368, 8.708, 7.444], [3.776, 1.641, 6.049], [3.831, 13.058, 0.029], [7.493, 11.601, 4.315], [0.413, 3.436, 9.824], [12.513, 1.978, 9.654], [8.588, 3.786, 11.967]]}}, "structure_relaxed_by_dft": {"cubic_cell_side_angstrom": 15.317, "positions_angstrom": {"Se": [[3.464, 12.571, 11.391], [7.642, 6.037, 2.319], [14.104, 2.591, 13.422], [7.692, 13.535, 0.511], [9.694, 11.844, 12.932]], "Si": [[3.486, 14.88, 7.489], [6.448, 6.243, 14.17], [13.411, 6.537, 14.592], [1.773, 8.083, 4.017], [1.121, 9.538, 8.346], [11.094, 12.911, 14.404], [6.021, 13.567, 5.14], [13.016, 2.291, 7.203], [10.68, 3.787, 5.593], [5.372, 5.633, 2.318], [14.881, 0.445, 13.699], [0.817, 2.852, 12.369], [14.312, 7.939, 2.006], [12.665, 14.168, 3.395], [13.196, 14.52, 12.685], [3.227, 0.599, 3.83], [7.225, 11.676, 1.827], [4.313, 6.312, 4.296], [10.78, 12.344, 1.396], [7.682, 12.64, 13.669], [7.06, 0.49, 8.654], [9.935, 5.881, 12.877], [7.082, 3.943, 14.034], [0.066, 8.547, 5.526], [0.17, 15.047, 6.07], [7.388, 5.949, 6.528], [4.054, 11.56, 13.361], [8.877, 8.721, 7.538], [8.611, 3.985, 2.605], [2.442, 10.537, 11.081], [8.448, 3.878, 6.24], [3.872, 4.589, 12.127]], "Te": [[7.782, 6.85, 8.858], [2.516, 9.569, 13.401], [6.962, 14.852, 12.669], [1.897, 4.718, 13.707], [8.014, 2.893, 8.54], [4.684, 0.426, 9.533], [5.349, 14.819, 3.038], [6.362, 10.566, 13.223], [4.644, 7.115, 0.407], [1.465, 14.13, 4.089], [14.743, 6.93, 12.484], [12.69, 8.765, 0.264], [7.571, 2.484, 4.338], [13.661, 0.964, 2.389], [13.302, 13.768, 5.884], [4.268, 12.641, 6.63], [13.249, 8.004, 4.295], [11.204, 0.086, 13.983], [5.182, 2.58, 13.021], [0.073, 10.728, 10.311], [1.096, 9.337, 1.95], [4.737, 11.082, 1.593], [1.155, 14.354, 8.323], [9.31, 10.224, 1.499], [13.148, 11.965, 2.268], [3.128, 4.461, 9.753], [1.955, 5.562, 3.835], [0.139, 15.028, 0.735], [8.549, 7.642, 14.064], [0.18, 7.283, 7.696], [7.791, 14.852, 6.428], [12.445, 4.754, 7.141], [2.531, 2.159, 1.948], [5.292, 6.625, 11.952], [13.052, 14.499, 10.164], [15.269, 2.252, 6.091], [0.617, 10.887, 6.275], [8.317, 7.887, 5.191], [10.056, 12.502, 7.729], [11.78, 10.922, 9.218], [10.999, 4.567, 3.189], [13.318, 12.114, 13.431], [14.757, 5.578, 1.189], [12.56, 8.563, 11.848], [8.54, 14.66, 10.399], [3.494, 9.256, 9.17], [4.104, 8.822, 4.631], [7.908, 10.894, 8.4], [10.18, 14.304, 2.903], [5.08, 3.198, 1.659], [8.505, 2.642, 0.429], [4.959, 5.234, 6.435], [1.842, 0.519, 12.595], [11.529, 4.888, 14.552], [10.876, 6.74, 10.71], [11.173, 1.303, 5.791], [11.42, 8.763, 7.556], [3.746, 1.629, 6.068], [3.855, 13.134, 15.305], [7.533, 11.723, 4.326], [0.536, 3.32, 9.903], [12.745, 1.943, 9.721], [8.583, 3.963, 12.022]]}}, "run_times": ["melt and quench on a learned NEP in LAMMPS, and an anneal on PET-MAD-S 1.6, 6 runs (100 atoms): 606 to 1,341 s each on 4 vCPUs (AMD EPYC, Intel Xeon).", "r²SCAN+rVV10 relaxation in VASP, 6 runs (100 atoms): 476 to 884 s each on 16 vCPUs (AMD EPYC, Intel Xeon).", "r²SCAN response to a field in VASP, 4 runs (100 atoms): 931 to 3,023 s each on 16 vCPUs (AMD EPYC, Intel Xeon).", "r²SCAN+rVV10 force constants in VASP, 4 runs (100 atoms): 528 to 917 s each on 16 vCPUs (Intel Xeon).", "r²SCAN+rVV10 elastic constants in VASP, 6 runs (100 atoms): 846 to 1,518 s each on 16 vCPUs (AMD EPYC, Intel Xeon).", "HSE06 levels in VASP, 4 runs (100 atoms): 139 to 203 s each on 16 vCPUs (AMD EPYC, Intel Xeon).", "r²SCAN optical spectrum in VASP, 4 runs (100 atoms): 429 to 609 s each on 16 vCPUs (AMD EPYC, Intel Xeon)."]}